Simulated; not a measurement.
{"formula": "LiC5H3O2N4·2H2O", "space_group": "P1", "property": "Seebeck coefficient against doping and temperature", "of": {"carriers": "holes"}, "method": {"name": "Boltzmann equation at a constant relaxation time, on HSE06's bands with spin–orbit coupling, as our own script fitted them to its levels and r²SCAN's", "program": "The DFT code and BoltzTraP2 26.3.1", "known_error": "In our only tests with gaps over 1 eV in r²SCAN, on three oxides and TiCoSb, whose gaps reach 2.2 eV, it fell short of all 14 measured coefficients, typically by a third."}, "notes": ["BoltzTraP2 interpolated the bands from 190 k-points that symmetry leaves distinct, and misses further points near the edges by about 1 meV.", "Each mass is that of one parabolic band with as many holes and the same conductivity or Seebeck coefficient.", "The values without an axis are for grains of all orientations side by side. In so low a symmetry the axes are the conductivity's principal ones, which are found anew at each doping and temperature.", "While one sign of carrier conducts, the coefficient depends on how the relaxation time changes with energy, and not on its length. The second set of values has scattering in proportion to the density of states, which in doped crystals missed measurements by more, nearly always falling short, and sometimes had the wrong sign.", "The highest power factor is sought among the dopings of 10¹⁷ to 10²¹ per cm³ that give the coefficient the carriers' own sign, and leave the Fermi level within 0.5 eV of the gap.", "Doping only moves the Fermi level in the static crystal's bands, which is crude at 10²¹ per cm³. Phonon drag and polarons are left out, and whether the crystal can be so doped or so heated isn't calculated.", "The remaining notes are on the crystal's structure and ground state.", "The gap in r²SCAN+rVV10 is typically 20 to 30% too narrow, by our tests."], "caution": "Some of these results are doubtful; see the notes after them.", "structure": {"cell": {"a": 4.434, "b": 5.44, "c": 8.351, "alpha": 105.48, "beta": 103.2, "gamma": 94.7}, "sites": [["Li", "1a", -0.0038, 0.0018, 0.0005], ["C", "1a", 0.1162, 0.6483, 0.5011], ["C", "1a", 0.2314, 0.6192, 0.7643], ["C", "1a", 0.7942, 0.9838, 0.5326], ["C", "1a", 0.93, 0.7681, 0.264], ["C", "1a", 0.9769, 0.822, 0.6062], ["O", "1a", 0.3772, 0.2153, 0.166], ["O", "1a", 0.6456, 0.1468, 0.6044], ["O", "1a", 0.7402, 0.2554, 0.9455], ["O", "1a", 0.8858, 0.7556, 0.1067], ["N", "1a", 0.0528, 0.8007, 0.7713], ["N", "1a", 0.1019, 0.6138, 0.3342], ["N", "1a", 0.2767, 0.5209, 0.6047], ["N", "1a", 0.7877, 0.9469, 0.3617], ["H", "1a", 0.3025, 0.3752, 0.2219], ["H", "1a", 0.3364, 0.5517, 0.8715], ["H", "1a", 0.4111, 0.3791, 0.5733], ["H", "1a", 0.4986, 0.2528, 0.0886], ["H", "1a", 0.6471, 0.0503, 0.2973], ["H", "1a", 0.6917, 0.2129, 0.8187], ["H", "1a", 0.8249, 0.4414, 0.993]], "relaxed_in": "r²SCAN+rVV10", "starting_structure": "a measured one from the Crystallography Open Database"}, "values": {"net_doping_per_cm3": [1e+18, 1e+19, 1e+20, 1e+21], "seebeck_coefficient_microvolt_per_K": {"300 K": [720, 522, 326, 142], "600 K": [774, 575, 377, 176], "900 K": [787, 588, 389, 185]}, "seebeck_coefficient_with_scattering_by_density_of_states_microvolt_per_K": {"300 K": [646, 448, 253, 77], "600 K": [731, 532, 334, 138], "900 K": [760, 562, 363, 162]}, "seebeck_coefficient_by_axis_microvolt_per_K": {"best conducting": {"300 K": [726, 528, 332, 149], "600 K": [779, 581, 382, 181], "900 K": [791, 592, 394, 189]}, "second": {"300 K": [711, 512, 316, 129], "600 K": [763, 564, 366, 164], "900 K": [778, 579, 380, 176]}, "third": {"300 K": [716, 518, 321, 136], "600 K": [769, 571, 372, 171], "900 K": [783, 585, 386, 182]}}, "conductivity_over_relaxation_time_1e18_per_ohm_m_s": {"300 K": [0.0035, 0.035, 0.34, 2.8], "600 K": [0.002, 0.02, 0.2, 1.7], "900 K": [0.0013, 0.013, 0.13, 1.2]}, "conductivity_over_relaxation_time_by_axis_1e18_per_ohm_m_s": {"best conducting": {"300 K": [0.0061, 0.061, 0.6, 5.0], "600 K": [0.0036, 0.036, 0.35, 3.2], "900 K": [0.0025, 0.025, 0.25, 2.2]}, "second": {"300 K": [0.0028, 0.028, 0.27, 2.1], "600 K": [0.0014, 0.014, 0.14, 1.2], "900 K": [0.00092, 0.0092, 0.09, 0.8]}, "third": {"300 K": [0.0017, 0.017, 0.17, 1.4], "600 K": [0.00093, 0.0093, 0.092, 0.8], "900 K": [0.00062, 0.0062, 0.061, 0.54]}}, "fermi_level_below_the_valence_band_top_eV": {"300 K": [-0.16, -0.1, -0.04, 0.03], "600 K": [-0.38, -0.26, -0.14, -0.01], "900 K": [-0.61, -0.43, -0.26, -0.07]}, "conductivity_mass_in_electron_masses": {"300 K": [8.0, 8.0, 8.2, 9.9], "600 K": [14, 14, 14, 16], "900 K": [21, 21, 21, 24]}, "seebeck_mass_in_electron_masses": {"300 K": [5.8, 5.8, 5.8, 5.7], "600 K": [4.4, 4.4, 4.3, 3.9], "900 K": [3.2, 3.2, 3.2, 2.8]}, "highest_power_factor_over_relaxation_time_1e10_W_per_m_K2_s": {"300 K": 6.0, "600 K": 5.4, "900 K": 4.1}, "doping_at_that_power_factor_per_cm3": {"300 K": 6e+20, "600 K": 8e+20, "900 K": 8e+20}, "seebeck_coefficient_at_that_power_factor_microvolt_per_K": {"300 K": 177, "600 K": 200, "900 K": 203}, "gap_of_these_bands_eV": 4.29}, "ground_state": {"method": "r²SCAN+rVV10", "program": "dft", "energy_above_hull_meV_per_atom": 81, "magnetic_order": "none"}, "notes_on_the_results": {"notes": ["The holes are so heavy that they may hop rather than move in bands, which the calculation assumes.", "The bands are r²SCAN's, corrected by a fit to HSE06's own levels at 62 k-points. Near the edges the fit misses a point that is left out of it by about 1 meV, on average.", "The bands have a gap of 4.29 eV, against a gap of 3.53 eV in r²SCAN with spin–orbit coupling.", "Within 0.3 eV of their top, the valence bands have maxima at the zone-boundary point k = (0.5, 0, 0) (one valley). Here k is in the reciprocal axes of the conventional cell. Valleys with a barrier of under 15 meV between them count as one.", "The remaining notes are on the crystal's structure and ground state.", "Its volume ends 5% smaller than in the measured structure from which it began. The calculation leaves out thermal and zero-point expansion."]}, "run_times": {"this_property": ["r²SCAN single point (21 atoms, 60 k-points): 13 s on 4 vCPUs (AMD EPYC).", "r²SCAN single point (21 atoms, 216 k-points): 14 s on 16 vCPUs (AMD EPYC).", "r²SCAN single point with band energies, 2 runs (21 atoms, 60 k-points): 7 s (bands at 36 k-points) and 14 s (bands at 196 k-points) on 16 vCPUs (AMD EPYC).", "r²SCAN+SOC single point with band energies, 3 runs (21 atoms, 60 k-points): from 11 s (bands at 14 k-points) to 36 s (bands at 121 k-points) on 16 vCPUs (AMD EPYC), summing to 73 s.", "Gaussian-process model of a hybrid's correction to the bands, 3 runs: 1 s each on 4 vCPUs (AMD EPYC), summing to 3 s.", "HSE06+SOC single point with band energies, 2 runs (21 atoms, 24 k-points, light settings): 86 s (bands at 20 k-points) and 88 s (bands at 28 k-points) on 16 vCPUs (AMD EPYC).", "BoltzTraP2, band interpolation and Boltzmann transport (21 atoms, 6 bands, 190 irreducible k-points): 4 s on 4 vCPUs (AMD EPYC).", "BoltzTraP2, band interpolation and search for valleys (21 atoms, 6 bands, 190 irreducible k-points): 2 s on 4 vCPUs (AMD EPYC).", "Together these used 77 vCPU-minutes."]}}